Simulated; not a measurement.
{"formula": "Y4Co2Ga5", "space_group": "P2/m", "property": "magnetic ground state among collinear orders", "method": {"name": "r²SCAN", "program": "dft", "known_error": "On metals of V to Ni other than oxides and halides in our tests, it told rightly whether a magnet has a net moment or is an antiferromagnet in 82 of 96, made strong magnets' net moments 14% too large on average, and gave moments to 13 of 22 that have no magnetic order. Its competing phases and elements may have used any of our builds. Put on one zero, their energies agreed within 0.13 meV per atom in nine of ten, but about one magnetic run in fifty ended in another state."}, "notes": ["The moments are spins alone, and a site's is that within a sphere whose radius is about 0.4 of its atom's shortest bond.", "A label such as Y1 counts that element's sites, in the structure's order.", "r²SCAN puts the magnetic metals Cr, Fe and Co too low in energy beside many of their compounds, so one that has been made can seem unstable, most of all where that element is among its competing phases.", "Plain r²SCAN's moments in the antiferromagnetic metals that we tested were about right where the measured ones are large, but 1 to 2 μB too high where those are about 2 μB or less. Plain r²SCAN also gives moments, small or large, to many metals that have no magnetic order."], "caution": "Some of these results are doubtful; see the notes after them.", "structure": {"cell": {"a": 7.011, "b": 3.567, "c": 8.971, "beta": 94.91}, "sites": [["Y", "2m", 0.2477, 0, 0.5602], ["Y", "2m", 0.331, 0, 0.1359], ["Co", "2n", 0.4402, 0.5, 0.3734], ["Ga", "1b", 0, 0.5, 0], ["Ga", "2n", 0.0638, 0.5, 0.3003], ["Ga", "2n", 0.3108, 0.5, 0.8401]], "relaxed_in": "r²SCAN", "starting_structure": "a guess, made by putting other elements into a structure that a learned potential had relaxed, and scaling its cell"}, "values": {"magnetic_order": "antiferromagnetic", "kind_of_order_is_decided_in_this_method": false, "net_moment_μB_per_formula_unit": 0.0, "site_moments_μB": {"Y1": [0.12, -0.12], "Y2": [0.08, -0.08], "Co": [1.36, -1.36]}, "list_of_orders": [{"order": "the ground state's order (spins opposed in none of the Co–Co pairs at 2.36 Å, none at 3.55 Å, all at 6.79 Å and all at 6.83 Å)", "energy_meV_per_magnetic_atom": -5.3}, {"order": "spins opposed in none of the Co–Co pairs at 2.36 Å, none at 3.55 Å, all at 6.79 Å and none at 6.83 Å", "energy_meV_per_magnetic_atom": -2.6}, {"order": "spins opposed in none of the Co–Co pairs at 2.36 Å, none at 3.55 Å, none at 6.79 Å and all at 6.83 Å", "energy_meV_per_magnetic_atom": -2.3}, {"order": "parallel spins", "energy_meV_per_magnetic_atom": 0}, {"order": "spins opposed in all of the Co–Co pairs at 2.36 Å, none at 3.55 Å, none at 6.79 Å and all at 6.83 Å", "energy_meV_per_magnetic_atom": 153}]}, "ground_state": {"method": "r²SCAN", "program": "dft", "energy_above_hull_meV_per_atom": 189}, "notes_on_the_results": {"notes": ["By their coarse meshes of k-points, the list's energies can be several meV off.", "Started from a learned potential's guess instead, DFT relaxes the crystal into another form, with space group P2/m and 20.84 Å³ per atom, which is 30 meV per atom lower, and which the energy above the hull doesn't count. That form is antiferromagnetic, with moments of up to 1.46 μB within atomic spheres.", "The magnetic order is undecided, since the lowest states are too close to rank with confidence. One of them has a net moment of 1.5 μB per formula unit, and the values are for another. Spins are parallel out to 4.27 Å, and opposed in all of the Co–Co pairs at 6.76 Å and in all at 6.82 Å. The spins form (101) layers 2.0 to 3.3 Å apart, two up and two down.", "This is the lowest state found from 23 collinear starts. The list's distances and energies, per Co, are from rougher runs with fewer k-points, on the structure relaxed from parallel spins. With the two compared states relaxed and with the full k-points, this state lies 3.3 meV per Co below parallel spins. The list leaves out further states, from +36 up."]}}